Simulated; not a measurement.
{"formula": "Cs2Zr(IO3)6", "space_group": "R-3", "property": "core-level binding energy in X-ray photoemission", "of": {"line": "I 3d5/2"}, "method": {"name": "HSE06 without the valence electrons' spin–orbit coupling, with a core electron taken out of one atom in a supercell of 54 atoms, and the valence electrons relaxed (ΔSCF)", "program": "dft", "known_error": "In our tests without moments, this calculation in HSE06 put 15 measured lines of elements past Ti too low by 0.4 to 2.8 eV, so only differences between one element's crystals should be set against measurements."}, "notes": ["The hole leaves the supercell charged. The DFT code adds 0.57 eV for its periodic images, with the electrons' permittivity of 3.6 to 3.7 that it gives in r²SCAN.", "Counted from the valence band's top, an energy tells as much of that top as of the atom's charge, and a spectrum that is counted from the Fermi level would lie higher.", "The energies are the calculation's own, with no measured line to set their scale. In the supercell, the DFT code's search for a lower state of the electrons was off. Satellites, vibrations and surfaces are left out.", "The remaining notes are on the crystal's structure and ground state.", "The gap in r²SCAN is typically 20 to 30% too narrow, by our tests."], "structure": {"cell": {"a": 11.858, "c": 11.83}, "sites": [["Cs", "6c", 0, 0, 0.3377], ["Zr", "3a", 0, 0, 0], ["I", "18f", 0.0187, 0.398, 0.7788], ["O", "18f", 0.0371, 0.1537, 0.1076], ["O", "18f", 0.0362, 0.5793, 0.3574], ["O", "18f", 0.0601, 0.5416, 0.1297]], "relaxed_in": "r²SCAN", "starting_structure": "a measured one from the Crystallography Open Database"}, "values": {"binding_energy_from_the_valence_band_top_eV": 618.23, "counted_from": "the valence band's top"}, "ground_state": {"method": "r²SCAN", "program": "dft", "energy_above_hull_meV_per_atom": 0, "magnetic_order": "none"}, "notes_on_the_results": {"notes": ["The same calculation in plain r²SCAN gives 621.43 eV. Part of that difference is the core's own, and alike in all of the element's crystals."]}, "run_times": {"this_property": ["HSE06 single point (27 atoms, 18 k-points): 28 s on 16 vCPUs (AMD EPYC).", "r²SCAN DFPT permittivity and Born charges with their ground state (27 atoms, 3×3×3 k-mesh, further k-points of its own for the field's response): 18 s on 16 vCPUs (AMD EPYC).", "pydefect, image-charge correction: 2 s on 4 vCPUs (AMD EPYC).", "HSE06 ΔSCF core-level binding energy from a ground state and a spin-polarised core-hole run (54 atoms, 9 k-points): 24 min on 32 vCPUs (AMD EPYC).", "r²SCAN single point (27 atoms, 18 k-points): 13 s on 4 vCPUs (AMD EPYC).", "r²SCAN ΔSCF core-level binding energy from a ground state and a spin-polarised core-hole run (54 atoms, 9 k-points): 1.9 min on 16 vCPUs (AMD EPYC).", "Together these used 14 vCPU-hours."]}}